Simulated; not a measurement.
{"formula": "FePd6Ag", "space_group": "P4/mmm", "property": "magnetocrystalline anisotropy and orbital moments", "method": {"name": "r²SCAN with spin–orbit coupling, in the projected form, by second variation, summed by tetrahedra", "program": "dft", "known_error": "On 20 ferromagnetic metals in our tests, given their measured structures and orders, it had the measured easy direction for 16 and the anisotropy constant within a factor of two for 10, but another order can reverse its sign. r²SCAN has no unique form for spins that can tilt. On 60 random magnets with small cells, in the DFT code but with smearing, older PAW data and coarser k-meshes, the spin–orbit part in its multicollinear form, which we trust less, differed from the projected form's by a median of 21%, and had the other sign for 6. In the projected form, second variation came within 10% of self-consistent runs for 56 of the 58 of those that had both."}, "notes": ["The anisotropy is for 0 K, and includes the dipolar energy. We haven't tested the orbital moments against measurements.", "An element's sites are numbered as they come in the structure.", "The remaining notes are on the crystal's structure and ground state.", "r²SCAN puts the magnetic metals Cr, Fe and Co too low in energy beside many of their compounds, so one that has been made can seem unstable, most of all where that element is among its competing phases.", "r²SCAN can give a metal moments that are too large, or that the real one lacks, and can choose the wrong order."], "structure": {"cell": {"a": 3.917, "c": 7.78}, "sites": [["Fe", "1a", 0, 0, 0], ["Pd", "1c", 0.5, 0.5, 0], ["Pd", "1d", 0.5, 0.5, 0.5], ["Pd", "4i", 0, 0.5, 0.2383], ["Ag", "1b", 0, 0, 0.5]], "relaxed_in": "r²SCAN", "starting_structure": "a calculated one from the Alexandria database"}, "values": {"anisotropy_constant_MJ_per_m3": -0.31, "anisotropy_energy_meV_per_magnetic_atom": -0.23, "easy_plane_at_right_angles_to": "c", "direction_is_clear_of_the_k_point_error": true, "field_that_turns_it_out_of_the_plane_T": 1.6, "spin_magnetisation_T": 0.5, "orbital_moments_μB": {"spins along c": {"Fe": 0.069, "Pd1": 0.03, "Pd2": 0.029, "Pd3": 0.034}, "spins along a": {"Fe": 0.061, "Pd1": 0.031, "Pd2": 0.034, "Pd3": 0.034}}}, "ground_state": {"method": "r²SCAN", "program": "dft", "energy_above_hull_meV_per_atom": 21, "magnetic_order": "ferromagnetic"}, "notes_on_the_results": {"notes": ["Spin–orbit coupling is added to the collinear state by second variation. In r²SCAN the spin moments within atomic spheres are Fe 3.55, Pd1 0.35, Pd2 0.23, Pd3 0.31 μB. The magnetic atoms are taken to be those of Fe.", "The spins lie in the plane at right angles to c. Along c they cost 0.234 meV per magnetic atom more, so K = −0.314 MJ/m³, to within about 0.057 from the k-points and how they are summed.", "In meV per magnetic atom, the energy along a less that along c is made of −0.166 from spin–orbit coupling in second variation with smearing, −0.023 from removing the smearing and −0.044 from the dipolar fields between the atoms (without a sample's shape). Half the change in each element's spin–orbit energy is Fe +0.077, Pd −0.215, Ag −0.022. That splits what two elements cause together equally between them, and would add up to the first part if second order were exact.", "Orbital moments are means over a site's atoms, projected on orthogonalised (Löwdin) atomic orbitals, in second variation, and positive where parallel to the atom's spin.", "As a magnet it has no easy axis, and so no magnetic hardness.", "The dipolar part is summed over the spin density of the run without spin–orbit coupling. It leaves out each atom's field on itself, taking an atom to be all the points that lie nearest to it. With touching spheres as the atoms, it would be −0.045 meV per magnetic atom, in place of −0.044.", "In its projected form, r²SCAN sees the spin density only along the direction that is being tested, so a tilt of the spins away from that direction has no exchange field.", "The finest k-mesh has 3,456 points. The directions' energies are summed on it by tetrahedra, which have no smearing but converge more slowly with the k-mesh. The density, the spin and orbital moments and the elements' shares have a Gaussian smearing of 0.1 eV. The PAW data and the cutoff, of 561 eV, are the defaults of the DFT code."]}, "run_times": {"this_property": ["r²SCAN single point (8 atoms, 432 k-points, spin-polarised): 25 s on 4 vCPUs (Intel Xeon).", "NumPy and SciPy, dipolar sum over the spin density: 3 s on 4 vCPUs (Intel Xeon).", "r²SCAN single point with force-theorem magnetic anisotropy, continued from the converged state (8 atoms, 432 k-points, 3,456-point k-mesh for the non-self-consistent bands, spin-polarised): 2.9 min on 4 vCPUs (Intel Xeon).", "Together these used 13 vCPU-minutes."]}}